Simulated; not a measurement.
{"formula": "V3CoRh2", "space_group": "Cmmm", "property": "relaxed structure and formation energy", "method": {"name": "r²SCAN", "program": "dft", "known_error": "On magnetic metals in our tests, it missed measured formation enthalpies by 0.08 eV per atom and volumes by 2% on average. Its competing phases and elements may have used any of our builds. Put on one zero, their energies agreed within 0.13 meV per atom in nine of ten, but about one magnetic run in fifty ended in another state."}, "notes": ["A learned potential took the relaxation's first steps, and DFT finished it. No distortion of lower symmetry was looked for, except any that an order of spins or orbitals brings, so the crystal may be unstable against one.", "The hull is built from a list of measured and predicted phases of these elements, in the same method. Most of those were relaxed by a learned potential and then loosely by DFT, which in a few left the potential's cell as it was.", "In our tests the cohesive energies of 22 transition metals missed by 0.4 eV per atom on average, and a compound carries its elements' errors in proportion.", "The states at the Fermi level are averaged over about 0.1 eV.", "A label such as V1 counts that element's sites, in the structure's order.", "The formation energy is relative to bcc V, ferromagnetic fcc Co (lower in r²SCAN than its usual form) and fcc Rh.", "Our list of phases has no other structure of this formula, so none was compared.", "r²SCAN puts the magnetic metals Cr, Fe and Co too low in energy beside many of their compounds, so one that has been made can seem unstable, most of all where that element is among its competing phases. In our tests, the formation energies of CoSb, Co₂P, Zr₂Co, HfCo₂, FeGe, FeSi and Cr₃Si lay about 0.1 to 0.2 eV per atom above measured ones, but those of Pt's alloys with Cr or Fe (CrPt₃, FePt, FePt₃ and Fe₃Pt) lay about as far below.", "r²SCAN can give a metal moments that are too large, or that the real one lacks, and can choose the wrong order."], "caution": "Some of these results are doubtful; see the notes after them.", "structure": {"cell": {"a": 3.834, "b": 11.464, "c": 7.076}, "sites": [["V", "4k", 0, 0, 0.2449], ["V", "8n", 0, 0.3302, 0.2397], ["Co", "4i", 0, 0.1691, 0], ["Rh", "2b", 0.5, 0, 0], ["Rh", "2c", 0.5, 0, 0.5], ["Rh", "4j", 0, 0.1664, 0.5]], "relaxed_in": "r²SCAN", "before_relaxation": {"source": "a calculated one from the Alexandria database", "space_group": "Cmmm", "cell": {"a": 3.828, "b": 11.407, "c": 7.198}, "sites": [["V", "4k", 0, 0, 0.2451], ["V", "8n", 0, 0.3293, 0.2384], ["Co", "4i", 0, 0.1696, 0], ["Rh", "2b", 0.5, 0, 0], ["Rh", "2c", 0.5, 0, 0.5], ["Rh", "4j", 0, 0.1666, 0.5]]}}, "values": {"formation_energy_eV_per_atom": -0.277, "energy_above_hull_meV_per_atom": 69, "cohesive_energy_eV_per_atom": 5.21, "band_gap_eV": 0.0, "states_at_fermi_level_per_eV_per_atom": 0.86, "unenhanced_sommerfeld_coefficient_mJ_per_K2_per_mol_of_atoms": 2.03, "density_g_per_cm3": 8.92, "volume_Å3_per_atom": 12.96, "magnetic_order": "antiferromagnetic", "kind_of_order_is_decided_in_this_method": false, "net_moment_μB_per_formula_unit": 0.0, "dimensions_of_bonding": 3, "is_polar": false, "nearest_neighbours_Å": {"V–Co": 2.51, "V–Rh": 2.58}, "neighbours": {"V1": "6 Rh (2 at 2.58 and 4 at 2.63 Å), 2 Co at 2.60 Å and 4 V at 2.73 Å [cuboctahedron]", "V2": "3 Co (1 at 2.51 and 2 at 2.56 Å), 5 Rh at 2.58 to 2.68 Å and 4 V (2 at 2.66 and 2 at 2.73 Å) [cuboctahedron]", "Co": "8 V (2 at 2.51, 4 at 2.56 and 2 at 2.60 Å), 2 Co at 2.67 Å and 2 Rh at 2.73 Å [cuboctahedron]", "Rh1": "8 V at 2.58 Å and 4 Co at 2.73 Å [cuboctahedron]", "Rh2": "8 V (4 at 2.63 and 4 at 2.68 Å) and 4 Rh at 2.70 Å [cuboctahedron]", "Rh3": "8 V (4 at 2.63 and 4 at 2.66 Å) and 4 Rh (2 at 2.70 and 2 at 2.71 Å) [cuboctahedron]"}, "lowest_mixture_of_other_formulas": [{"formula": "VRh", "space_group": "Cmmm", "share_of_atoms": 0.667, "formation_energy_eV_per_atom": -0.442, "structure_is_from": "the Materials Project"}, {"formula": "VCo", "space_group": "Pm-3m", "share_of_atoms": 0.333, "formation_energy_eV_per_atom": -0.155, "structure_is_from": "the Materials Project"}], "energy_above_that_mixture_meV_per_atom": 69}, "notes_on_the_results": {"notes": ["The magnetic order is undecided, since the lowest states are too close to rank with confidence.", "In its magnetic order, a distortion shifts atoms by up to 0.01 Å, which is averaged out in the structure that is given."]}, "run_times": {"relaxation_and_ground_state": ["The learned potential PET-OMat, first guess at the structure, which DFT may not use (12 atoms): 12 s on 4 vCPUs (Intel Xeon).", "r²SCAN single point (12 atoms, 72 k-points, spin-polarised): 4.3 min on 4 vCPUs (AMD EPYC).", "r²SCAN relaxation, 8 runs (spin-polarised): from 23 s (12 atoms, 240 k-points, 5 steps) to 3.8 min (24 atoms, 288 k-points, 4 steps) on 16 vCPUs, summing to 9.6 min.", "r²SCAN single point (12 atoms, 300 k-points, light settings): 18 s on 4 vCPUs (AMD EPYC).", "r²SCAN single point, 66 runs (spin-polarised): from 9 s (12 atoms, 300 k-points, light settings) to 84 s (24 atoms, 144 k-points, light settings) on 16 vCPUs, summing to 33 min.", "r²SCAN single point with band energies (12 atoms, 540 k-points, bands at 353 k-points, spin-polarised): 75 s on 16 vCPUs (AMD EPYC).", "Together these used 12 vCPU-hours."]}}